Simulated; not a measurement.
{"formula": "ZnO", "space_group": "F-43m", "property": "pair of antisites", "of": {"defect": "O and Zn on each other's sites", "charge": 0}, "method": {"name": "r²SCAN supercell, relaxed in a fixed cell", "program": "dft", "known_error": "It wasn't checked against measurement; in our tests larger cells changed it by up to 0.52 eV, and may change it by more where the two atoms aren't neighbours or leave their sites."}, "notes": ["DFT relaxed at least one pair, and any others may have been relaxed only by a learned potential (PET-OMat).", "Only the neutral defect was calculated, though in a crystal with a gap a charged one may cost less.", "The remaining notes are on the crystal's structure and ground state.", "A real form can lie above another if it is made at high pressure or temperature. DFT can also misrank two forms, as r²SCAN puts rutile above anatase, and hcp Co above bcc.", "The gap of an oxide of Zn, Cd, In or tetravalent Sn in r²SCAN is often half the real one."], "caution": "Some of these results are doubtful; see the notes after them.", "structure": {"cell": {"a": 4.553}, "sites": [["Zn", "4a", 0, 0, 0], ["O", "4c", 0.25, 0.25, 0.25]], "relaxed_in": "r²SCAN", "starting_structure": "a calculated one from the Materials Project"}, "values": {"energy_to_exchange_two_nearby_atoms_eV": null}, "ground_state": {"method": "r²SCAN", "program": "dft", "energy_above_hull_meV_per_atom": 9, "magnetic_order": "none"}, "notes_on_the_results": {"notes": ["Its energy isn't settled. No pair that was calculated stays exchanged: on relaxing, an atom goes back to its own site.", "The remaining notes are on the crystal's structure and ground state.", "The crystal lies 9 meV per atom above another structure of this formula, a measured one (COD 2300450) in space group P6_3mc."]}, "run_times": {"this_property": ["The learned potential PET-OMat, relaxations of a supercell with an antisite pair, 2 runs (72 atoms, 1 defect position): 23 to 37 s each on 16 vCPUs.", "r²SCAN relaxation in a fixed cell, 2 runs (72 atoms, 9 k-points): 95 s (15 steps) and 2.6 min (24 steps) on 16 vCPUs (AMD EPYC).", "r²SCAN single point, 4 runs (72 atoms, 9 k-points, spin-polarised): 37 to 44 s each on 16 vCPUs (AMD EPYC), summing to 2.7 min.", "r²SCAN single point, 2 runs (2 atoms): 5 s (324 k-points) and 10 s (972 k-points) on 4 vCPUs (AMD EPYC).", "Together these used 2.1 vCPU-hours.", "Its runs, timed or not, include those on the perfect crystal."]}}